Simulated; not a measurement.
{"formula": "TiIn2", "space_group": "Cmmm", "property": "relaxed structure and formation energy", "method": {"name": "r²SCAN", "program": "dft", "known_error": "On alloys and other crystals with few anions or none in our tests, it missed measured formation enthalpies by 0.05 eV per atom and volumes by 1.5% on average. Its competing phases and elements may have used any of our builds. Put on one zero, their energies agreed within 0.13 meV per atom in nine of ten, but about one magnetic run in fifty ended in another state."}, "notes": ["A learned potential took the relaxation's first steps, and DFT finished it. No distortion of lower symmetry was looked for, except any that an order of spins or orbitals brings, so the crystal may be unstable against one.", "The hull is built from a list of measured and predicted phases of these elements, in the same method. Most of those were relaxed by a learned potential and then loosely by DFT, which in a few left the potential's cell as it was.", "In our tests the cohesive energies of 22 transition metals missed by 0.4 eV per atom on average, and a compound carries its elements' errors in proportion.", "The states at the Fermi level are averaged over about 0.1 eV.", "A label such as In1 counts that element's sites, in the structure's order.", "The formation energy is relative to ω-Ti (lower in r²SCAN than its usual form) and tetragonal In."], "values": {"formation_energy_eV_per_atom": -0.166, "energy_above_hull_meV_per_atom": 88, "cohesive_energy_eV_per_atom": 3.33, "band_gap_eV": 0.0, "states_at_fermi_level_per_eV_per_atom": 0.45, "unenhanced_sommerfeld_coefficient_mJ_per_K2_per_mol_of_atoms": 1.06, "density_g_per_cm3": 7.59, "volume_Å3_per_atom": 20.24, "magnetic_order": "none", "dimensions_of_bonding": 3, "is_polar": false, "nearest_neighbours_Å": {"In–In": 2.88, "Ti–In": 2.97}, "neighbours": {"Ti": "10 In at 2.97 to 3.08 Å and 2 Ti at 3.22 Å [cuboctahedron]", "In1": "4 Ti at 2.97 Å and 8 In (4 at 3.04 and 4 at 3.17 Å) [cuboctahedron]", "In2": "4 Ti at 3.00 Å and 8 In (4 at 3.04 and 4 at 3.14 Å) [cuboctahedron]", "In3": "6 In (2 at 2.88, 2 at 3.14 and 2 at 3.17 Å) and 6 Ti (4 at 3.05 and 2 at 3.08 Å) [cuboctahedron]"}, "lowest_mixture_of_other_formulas": [{"formula": "Ti2In5", "space_group": "P4/mbm", "share_of_atoms": 0.778, "formation_energy_eV_per_atom": -0.251, "structure_is_from": "the Materials Project"}, {"formula": "TiIn", "space_group": "P4/mmm", "share_of_atoms": 0.222, "formation_energy_eV_per_atom": -0.263, "structure_is_from": "the Materials Project"}], "energy_above_that_mixture_meV_per_atom": 88}, "structure": {"cell": {"a": 4.26, "b": 13.113, "c": 4.347}, "sites": [["Ti", "4i", 0, 0.3421, 0], ["In", "2a", 0, 0, 0], ["In", "2c", 0.5, 0, 0.5], ["In", "4j", 0, 0.1761, 0.5]], "relaxed_in": "r²SCAN", "before_relaxation": {"source": "a calculated one from the Alexandria database", "space_group": "Cmmm", "cell": {"a": 4.296, "b": 13.235, "c": 4.357}, "sites": [["Ti", "4i", 0, 0.3427, 0], ["In", "2a", 0, 0, 0], ["In", "2c", 0.5, 0, 0.5], ["In", "4j", 0, 0.1762, 0.5]]}}, "notes_on_the_results": {"notes": ["Another structure of this formula, one built by analogy with a form of ZrIn₂, in space group I4_1/amd, lies 1 meV per atom below the crystal, which counts as a tie, and has nearly the same volume.", "The relaxed crystal is itself among the listed phases, one built by analogy with a form of TiAl₂.", "No lower state came from starting with parallel or opposed spins."]}, "run_times": {"relaxation_and_ground_state": ["The learned potential PET-MAD, first guess at the structure, which DFT may not use (6 atoms): 15 s on 4 vCPUs (AMD EPYC).", "r²SCAN single point, 11 runs: from 7 s (6 atoms, 270 k-points, light settings) to 31 s (12 atoms, 135 k-points, spin-polarised, light settings) on 4 vCPUs (Intel Xeon), summing to 3.0 min.", "r²SCAN single point (12 atoms, 144 k-points, spin-polarised, light settings): 11 s on 16 vCPUs (Intel Xeon).", "r²SCAN relaxation (6 atoms, 288 k-points, 5 steps): 17 s on 4 vCPUs (Intel Xeon).", "r²SCAN relaxation (6 atoms, 756 k-points, 4 steps): 6 s on 16 vCPUs (AMD EPYC).", "r²SCAN single point with band energies (6 atoms, 378 k-points, bands at 301 k-points): 9 s on 16 vCPUs (Intel Xeon).", "Together these used 21 vCPU-minutes."]}}